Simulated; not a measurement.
{"formula": "SnP2O6", "space_group": "Cc", "property": "band gap", "method": {"name": "HSE06, without phonons or spin–orbit coupling, but for the values that name the coupling", "program": "dft", "known_error": "In our tests on crystals other than halides to which it gave 4 to 6 eV, HSE06 missed 14 measured band gaps by 0.4 eV on average, nearly always too narrow, and 28 edges of absorption by as much, either way."}, "notes": ["HSE06's band edges were sought on its k-mesh, at points where the ground state's bands lie at or near their edges, and where its own levels pointed to a narrower gap. So a place that symmetry doesn't fix is usually taken from those bands, and is only rough.", "The change that spin–orbit coupling makes to the gap is from HSE06 made self-consistent with it.", "Coordinates of k are in the reciprocal axes of the conventional cell."], "caution": "The crystal's structure or ground state is in some doubt; see the notes after the results.", "structure": {"cell": {"a": 12.898, "b": 6.93, "c": 8.568, "beta": 126.88}, "sites": [["Sn", "4a", 0, 0.1336, 0], ["P", "4a", 0.0762, 0.3701, 0.6307], ["P", "4a", 0.2125, 0.3552, 0.4517], ["O", "4a", 0.0268, 0.1739, 0.6203], ["O", "4a", 0.1335, 0.1961, 0.3103], ["O", "4a", 0.1542, 0.4387, 0.8542], ["O", "4a", 0.1994, 0.3562, 0.6237], ["O", "4a", 0.3547, 0.3541, 0.5487], ["O", "4a", 0.4867, 0.0241, 0.4964]], "relaxed_in": "r²SCAN", "starting_structure": "a calculated one from the Open Quantum Materials Database"}, "values": {"band_gap_eV": 4.94, "gap_type": "indirect", "valence_top_at": "near k = (0, 0.44, 0)", "conduction_bottom_at": "zone-boundary point k = (1, 0, 0)", "least_direct_gap_eV": 5.2, "least_direct_gap_at": "near k = (0, 0.67, 0)", "band_gap_with_spin_orbit_eV": 4.93, "least_direct_gap_with_spin_orbit_eV": 5.15}, "ground_state": {"method": "r²SCAN", "program": "dft", "energy_above_hull_meV_per_atom": 27, "band_gap_eV": 4.2, "band_gap_with_spin_orbit_eV": 4.18, "magnetic_order": "none"}, "notes_on_the_results": {"notes": ["The remaining notes are on the crystal's structure and ground state.", "Another structure of this formula, one from the Materials Project in space group Pbca, lies 12 meV per atom below the crystal."]}, "run_times": {"this_property": ["HSE06 single point with band energies, 2 runs (18 atoms): 16 s (16 k-points, bands at 2 k-points) and 23 s (3×3×3 k-mesh, bands at 5 k-points) on 16 vCPUs (AMD EPYC).", "HSE06+SOC single point with band energies (18 atoms, 16 k-points, bands at 2 k-points): 1.8 min on 16 vCPUs (AMD EPYC).", "Together these used 39 vCPU-minutes."]}}